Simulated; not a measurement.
{"step": "CH3CH2I* → CH2CH2I* + H*", "covered_by": "Me-amd*, 4 in the cell, or 2.5 a nm²", "abbreviations": {"Me-amd": "N,N'-dimethylacetamidinate, C4H9N2"}, "face": "Ir(111)", "about": "Part of a network of reactions for the thermal atomic layer deposition of Ir on itself. The slab was cut from the crystal at rev-vdW-DF2's lattice (a = 3.859 Å), and is 11.1 Å thick, with its lowest 67% of atoms held. In rev-vdW-DF2's tests of this slab with Cl, CO and an adatom, a finer k-mesh than the energies' moved an energy of adsorption by up to 0.02 eV (1.0%), a wider cell (where the site was the same) by 0.05 eV (2.3%), and more held layers by 0.06 eV (2.9%), where the percentages are of those energies' mean size.", "method": "Plane-wave PAW DFT in our DFT code. rev-vdW-DF2 made the structures and vibrations, from starts that learned potentials proposed, and r²SCAN+rVV10, optB88-vdW and RPBE are single points on those structures. optB88-vdW is close kin to rev-vdW-DF2, so their agreement shows little. RPBE has no dispersion, so it binds large fragments too weakly, to the slab and to each other. A star marks what is adsorbed. Energies are electronic, with no zero-point energy unless they say so. PET-MAD ran with D3 dispersion. The slab is Ir150, with its lowest 100 atoms held, in a cell of 1.61 nm² by 30 Å, with a dipole correction. Its k-mesh is 2×2 shifted for structures and 3×3 shifted for energies, which are extrapolated from a Gaussian smearing of 0.2 eV. Each energy had a search for lower electronic states. rev-vdW-DF2's also tested for a magnet, and the other methods have spin only where it found one. In a bond or a structure the slab's atoms are marked (s) and the layer's (l), and z is from the slab's highest atom under the layer alone. Atoms count as bonded within 1.22 times the sum of their covalent radii plus 0.1 Å, and hollows of different stacking aren't told apart. Wavenumbers are with the slab held still, so by the reduced mass the stretch of a bond to one of its atoms is too low, by up to about half where that atom is much the lighter. The layer is held still too, so the stretch of a heavy atom's bond to one of its light atoms can be several times too low. The layer's copies are spectators, and whatever the equation names is added to them. Every structure has that same count, which stay whole on the slab but are arranged anew, and its energy is taken against the layer alone, as its own search arranged it, which needn't be the lowest way. What is added can squeeze the spectators into the rest of a small cell, which can cost more than on a wide face at this coverage. Only a metal atom that is added, bare or in a complex, may bond to spectators, and not if one of its ligands is their like. Any other bond to one counts as another species, and so as another step. Whether such a layer would form, or last at a process's temperature, isn't tested here. Each reactant and product is at its lowest found, in a cell of its own with the whole layer.", "the_layer_alone_in_rev-vdW-DF2": {"copies_by_their_bonds": {"N to 1 Ir (×2)": 4}}, "search": "The learned potential PET-MAD began 18 scans and 40 guesses with the bonds half made, tried tops in 112 further arrangements of the spectators, and refined the lowest. DFT tried 3 of its lowest paths, and a lower one may exist. Moves between sites, of the spectators too, are taken to be faster than the step.", "known_errors": ["Against 15 barriers of small molecules on Ru, Rh, Ir and NiAl, derived from measurements (three are those of functionals that match molecular beams, one of them RPBE), the mean absolute error was 0.41 eV (46% of the mean size) in rev-vdW-DF2, 0.50 (55%) in r²SCAN+rVV10, 0.35 (39%) in optB88-vdW and 0.16 (18%) in RPBE. On average rev-vdW-DF2 put the 7 from the gas 0.56 eV (77%) too low, the 5 splittings on the surface 0.29 eV (31%) too low and the 3 recombinations 0.28 eV (22%) too high. In rev-vdW-DF2, 29 differences between them of over 0.2 eV (0.87 on average) were 58% off, and 86% had the right sign. So rev-vdW-DF2 missed our pass mark (0.2 eV and 25%, with differences under 50% off and 85% right in sign). RPBE met it. Trends between faces are barely tested. No measured case had a halogen, a precursor or a large ligand, or was on Mo or a silicide.", "That check is of clean faces. Among spectators only two values were checked, water's binding among O on Ru and CO's barrier to burning among O on Rh (with 0.44 of a layer, against the measured 0.5), and the mean absolute error was 0.18 eV (20% of the mean size) in rev-vdW-DF2, 0.33 (37%) in r²SCAN+rVV10, 0.18 (21%) in optB88-vdW and 0.27 (30%) in RPBE. These are too few for a pass.", "A lower arrangement may exist. A fragment that is no step's reactant has seldom had such a start.", "Of 161 random states and tops on covered faces, a search twice as long from another seed found one lower by over 0.1 eV for 29 (18%), by 1.12 eV at most, and only a higher one for 25. It found one for 1 of the 2 that had none.", "In 14 random cases with no spin in the narrower cells, VASP's r²SCAN+rVV10 gave the saddles' heights over their two ends within 0.008 eV of this program's on average (1.0% of their mean size), and 0.04 eV at worst."], "outcome": "The top is a saddle that was converged on DFT's forces, with a negative curvature along its mode. DFT relaxations from its two sides gave the structures before and after it. Those could stop at 0.05 eV/Å, so either may be a shelf and no true minimum.", "top_above_the_reactants_eV": {"covered": {"rev-vdW-DF2": 0.92, "r²SCAN+rVV10": 0.96, "optB88-vdW": 0.92, "RPBE": 0.77, "range": "0.19 eV, 21% of their mean size (0.04 eV without RPBE)"}, "clean": {"rev-vdW-DF2": 0.22, "r²SCAN+rVV10": 0.23, "optB88-vdW": 0.24, "RPBE": 0.29}}, "top_above_the_free_molecule_eV": {"covered": {"rev-vdW-DF2": 0.06, "r²SCAN+rVV10": -0.11, "optB88-vdW": 0.0, "RPBE": 1.4, "range": "1.51 eV, 385% of their mean size (0.17 eV without RPBE)", "signs": "differ"}, "clean": {"rev-vdW-DF2": -0.96, "r²SCAN+rVV10": -1.19, "optB88-vdW": -0.9, "RPBE": 0.14}}, "top_above_the_products_eV": {"covered": {"rev-vdW-DF2": 0.95, "r²SCAN+rVV10": 1.01, "optB88-vdW": 1.0, "RPBE": 0.84, "range": "0.17 eV, 18% of their mean size (0.06 eV without RPBE)"}, "clean": {"rev-vdW-DF2": 0.36, "r²SCAN+rVV10": 0.48, "optB88-vdW": 0.38, "RPBE": 0.18}}, "reaction_energy_eV": {"covered": {"rev-vdW-DF2": -0.03, "r²SCAN+rVV10": -0.05, "optB88-vdW": -0.09, "RPBE": -0.07, "range": "0.06 eV, of values near zero (0.06 eV without RPBE)", "signs": "too near zero to tell"}, "clean": {"rev-vdW-DF2": -0.15, "r²SCAN+rVV10": -0.26, "optB88-vdW": -0.14, "RPBE": 0.1}}, "rise_of_the_top_from_the_clean_face_eV": {"rev-vdW-DF2": 1.02, "r²SCAN+rVV10": 1.08, "optB88-vdW": 0.9, "RPBE": 1.27, "range": "0.37 eV, 35% of their mean size (0.18 eV without RPBE)", "signs": "agree"}, "rates": {"about": "By transition-state theory, at kT/h over the highest in free energy of the top and the two sides, with no tunnelling, diffusion or count of equivalent paths. Where two fragments meet, a constant is per site, and is to be multiplied by both coverages. The adsorbate's atoms vibrate harmonically on a rigid slab, with imaginary modes and those under 50 cm⁻¹ raised to that, which understates the entropy of what is loosely bound. They leave out the layer's own vibrations and the entropy of its arrangements.", "°C": [200, 300, 400], "forward": {"rev-vdW-DF2_zero_point_change_to_the_top_eV": -0.13, "rev-vdW-DF2_prefactor_over_the_top_at_300_°C_per_s": "5.6e+12", "log10_rate_constant_per_s": {"rev-vdW-DF2": [4.2, 5.8, 6.8], "r²SCAN+rVV10": [3.9, 5.5, 6.6], "optB88-vdW": [4.3, 5.8, 6.9], "RPBE": [5.9, 7.2, 8.0], "range": [2.0, 1.7, 1.4], "range_without_RPBE": [0.4, 0.3, 0.3]}}, "backward": {"rev-vdW-DF2_zero_point_change_to_the_top_eV": -0.04, "rev-vdW-DF2_prefactor_over_the_top_at_300_°C_per_s": "1.0e+13", "log10_rate_constant_per_s": {"rev-vdW-DF2": [3.3, 5.0, 6.2], "r²SCAN+rVV10": [2.7, 4.5, 5.8], "optB88-vdW": [2.7, 4.5, 5.8], "RPBE": [4.5, 6.0, 7.1], "range": [1.8, 1.5, 1.3], "range_without_RPBE": [0.6, 0.5, 0.4]}}, "from_the_gas": {"about": "Of an ideal gas that is trapped at every collision, and then either leaves or takes this step, on 15 sites a nm². It assumes a free way to where the path begins, which may be a ready hole in the layer, so the real chance may be orders of magnitude lower.", "collisions_per_site_and_s_at_10_Pa": [6500.0, 5900.0, 5400.0], "log10_chance_per_collision_if_the_way_in_is_free": {"rev-vdW-DF2": [-3.8, -3.7, -3.6], "r²SCAN+rVV10": [-2.0, -2.2, -2.3], "optB88-vdW": [-3.1, -3.2, -3.2], "RPBE": [-18.0, -15.5, -13.6], "range": [16.0, 13.3, 11.3], "range_without_RPBE": [1.8, 1.5, 1.3]}}}, "in_rev-vdW-DF2": {"apart": {"CH3CH2I*": "I to 3 Ir", "CH2CH2I*": "C to 1 Ir", "H*": "H to 1 Ir"}, "along_the_path": {"before": {"eV_against_the_top_on_the_structures_mesh": -0.78, "parting_C1–H3_Å": 1.11, "bonded": "it lies clear of the slab"}, "top": {"eV_against_the_top_on_the_structures_mesh": 0.0, "parting_C1–H3_Å": 1.43, "bonded": "C to 1 Ir; H to 1 Ir"}, "after": {"eV_against_the_top_on_the_structures_mesh": -0.87, "parting_C1–H3_Å": 3.45, "bonded": "C to 1 Ir; H to 3 Ir"}}, "at_the_top": {"bonds_to_the_slab_Å": {"C1–Ir(s)": [2.34], "H3–Ir(s)": [1.67]}, "own_bonds_Å": {"C1–H2": 1.1, "C1–H4": 1.11, "C1–C5": 1.49, "C5–H6": 1.09, "C5–H7": 1.09, "C5–I8": 2.27}, "bader_charge_e": -0.11, "bader_charges_e": {"C1": -0.1, "H2": 0.05, "H3": 0.06, "H4": 0.03, "C5": -0.1, "H6": 0.07, "H7": 0.05, "I8": -0.16}, "work_function_eV": {"the_layer_alone": 3.1, "with_it": 3.5}, "wavenumbers_cm-1": "764i 18 30 81 102 137 150 320 412 558 686 799 1002 1045 1082 1133 1215 1392 1409 1881 2913 3002 3016 3076", "to_the_nearest_spectators_Å": ["H7–H(l) 2.22", "I8–H(l) 3.24", "H2–C(l) 3.25"], "structure_Å": "C1 0.00 0.00 2.38; H2 -0.51 0.97 2.38; H3 -0.27 -1.01 1.40; H4 -0.61 -0.69 2.98; C5 1.41 0.05 2.85; H6 2.00 0.86 2.43; H7 1.95 -0.90 2.78; I8 1.46 0.49 5.08; Ir(s) 0.12 -0.11 0.05; H(l) 2.44 -3.05 3.03; H(l) 4.21 0.53 3.36; C(l) -2.49 2.90 4.08"}}, "notes": ["Some of the clean face's values are from a cell of another width.", "In RPBE the reactant lies above the free molecule at this structure, so barriers and rates from that state mean little there."], "run_times": ["a search for a fragment's layers with the learned potential PET-MAD (270 atoms): 10,262 s on 16 vCPUs (AMD EPYC).", "anneals by molecular dynamics, and relaxations with a learned potential, and not DFT (210 atoms): 48 s on one shared H100.", "relaxations with a learned potential, and not DFT (210 atoms): 1 s on one shared H100.", "rev-vdW-DF2 relaxation of a slab in our DFT code, 4 runs (210 atoms): 426 to 557 s each on 16 vCPUs (AMD EPYC).", "rev-vdW-DF2 single point on a slab in our DFT code, with a search for lower electronic states, 2 runs (210 to 218 atoms): 1,045 to 1,086 s each on 32 vCPUs (Intel Xeon).", "a search for a fragment's poses with the learned potential PET-MAD (158 atoms): 838 s on 16 vCPUs (AMD EPYC).", "a search for a step's saddles with the learned potential PET-MAD, 2 runs (158 to 218 atoms): 1,165 to 5,921 s each on 16 vCPUs (AMD EPYC, Intel Xeon).", "a search for a fragment's poses among spectators with the learned potential PET-MAD (218 atoms): 1,077 s on 16 vCPUs (AMD EPYC).", "rev-vdW-DF2 search for a saddle and its ends in our DFT code, with the learned potential PET-MAD choosing the steps (218 atoms): 6,911 s on 16 vCPUs (Intel Xeon).", "r²SCAN+rVV10 single point on a slab in our DFT code, with a search for lower electronic states, 2 runs (210 to 218 atoms): 612 to 657 s each on 32 vCPUs (Intel Xeon).", "optB88-vdW single point on a slab in our DFT code, with a search for lower electronic states, 2 runs (210 to 218 atoms): 176 to 194 s each on 32 vCPUs (Intel Xeon).", "RPBE single point on a slab in our DFT code, with a search for lower electronic states, 2 runs (210 to 218 atoms): 140 to 217 s each on 32 vCPUs (Intel Xeon).", "rev-vdW-DF2 single point on a slab in our DFT code, with a search for lower electronic states (210 atoms): 254 s on 16 vCPUs (Intel Xeon).", "rev-vdW-DF2 force constants of an adsorbate by finite differences in our DFT code, 2 runs (218 atoms): 1,887 to 2,161 s each on 16 vCPUs (Intel Xeon)."]}